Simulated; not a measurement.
{"formula": "AcHSe", "space_group": "P6_3/mmc", "property": "spin–orbit splittings at the band edges", "method": {"name": "r²SCAN with spin–orbit coupling", "program": "dft", "known_error": "In our tests on 11 semiconductors with no atom heavier than tellurium, r²SCAN's split-off energies were typically 5% under the measured ones (in Carrier and Wei, arXiv:cond-mat/0403409), while its gaps are usually too narrow, and its spin splittings have had only one test against measurement (Sakano et al., arXiv:1205.3005)."}, "notes": ["The bands, and so the gap, were made self-consistent with spin–orbit coupling, with no atom moved.", "The crystal has an inversion, which with time reversal keeps every level twofold, so no band's spins are split.", "The remaining notes are on the crystal's structure and ground state.", "The gap in r²SCAN is typically 20 to 30% too narrow, by our tests."], "caution": "The crystal's structure or ground state is in some doubt; see the notes after the results.", "values": {"r²SCAN_gap_without_the_coupling_eV": 2.93, "r²SCAN_gap_with_the_coupling_eV": 2.88, "valence_top_at": "M", "conduction_bottom_at": "Γ", "valence_spin_splitting_meV": 0, "valence_spin_splitting_coefficient_α_eV_Å": 0, "conduction_spin_splitting_meV": 0, "conduction_spin_splitting_coefficient_α_eV_Å": 0}, "structure": {"cell": {"a": 4.299, "c": 8.3}, "sites": [["Ac", "2c", "1/3", "2/3", 0.25], ["H", "2d", "1/3", "2/3", 0.75], ["Se", "2a", 0, 0, 0]], "relaxed_in": "r²SCAN", "starting_structure": "a guess, made by putting other elements into another crystal's structure, and relaxing or resizing it with learned potentials"}, "ground_state": {"method": "r²SCAN", "program": "dft", "energy_above_hull_meV_per_atom": 0, "magnetic_order": "none"}, "notes_on_the_results": {"notes": ["Without the coupling, neither edge is a threefold level that lies clear of the other bands, so no split-off energy is given.", "The remaining notes are on the crystal's structure and ground state.", "Learned potentials relaxed some other structures of this formula and put them higher, and DFT didn't calculate them, so one may still be lower."]}, "run_times": {"this_property": ["r²SCAN+SOC single point with band energies (6 atoms, 81 k-points, with a search for the band edges over many further k-points): 32 s on 16 vCPUs (AMD EPYC)."]}}